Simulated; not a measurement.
{"formula": "Li3Al2", "space_group": "R-3m", "property": "relaxed structure and ground state", "method": {"name": "LAK", "program": "VASP 6.6.1", "in_general": "The crystal is relaxed with density functional theory in VASP, a plane-wave PAW code, using LAK, a meta-GGA functional, with spin. DFT starts from a learned potential's guess (PET-MAD or PET-OMat) where that lies near the starting structure, and from the starting structure too where the guess goes far. A few collinear magnetic orders are tried wherever a moment survives, and the relaxation keeps the starting symmetry unless such an order lowers it. All this is at 0 K, for perfectly ordered crystals, without zero-point energy, spin–orbit coupling, a Hubbard U or long-range dispersion forces. VASP gives the energies, forces and stresses, and our own optimiser moves the atoms and the cell, with the stress corrected for the finite cutoff."}, "structure": {"cell": {"a": 4.441, "c": 14.017}, "sites": [["Li", "3a", 0, 0, 0], ["Li", "6c", 0, 0, 0.4029], ["Al", "6c", 0, 0, 0.196]], "relaxed_in": "LAK", "starting_structure": "a calculated one from the Materials Project", "before_relaxation": {"space_group": "R-3m", "cell": {"a": 4.434, "c": 14.119}, "sites": [["Li", "3a", 0, 0, 0], ["Li", "6c", 0, 0, 0.4022], ["Al", "6c", 0, 0, 0.1964]]}}, "values": {"volume_Å3_per_atom": 15.96, "density_g_per_cm3": 1.56, "formation_energy_eV_per_atom": -0.181, "band_gap_eV": 0.0, "magnetic_order": "none"}, "notes_on_the_results": {"notes": ["Relaxed Li₃Al₂: space group R-3m, 5 atoms in the primitive cell, 15.96 Å³ per atom, 1.56 g/cm³", "Neighbours: Li1 has 6 Li at 2.74 Å and 8 Al (2 at 2.75 and 6 at 3.21 Å). Li2 has 7 Li (1 at 2.72, 3 at 2.74 and 3 at 3.22 Å) and 7 Al (3 at 2.73, 1 at 2.90 and 3 at 3.12 Å). Al has 3 Al at 2.69 Å and 11 Li at 2.73 to 3.21 Å.", "Formation energy: −0.181 eV per atom, from bcc Li (space group Im-3m) and fcc Al (space group Fm-3m).", "Magnetism: no moments survive from a start with parallel spins.", "Band gap (LAK): none, so it is a metal. The density of states at the Fermi level, averaged over about 0.1 eV, is 0.18 per eV per atom."]}, "run_times": {"this_calculation": ["VASP, LAK single point, 2 runs (5 atoms): 91 s (4×4×4 k-mesh, spin-polarised, light settings) and 1.7 min (675 k-points) on 4 vCPUs (AMD EPYC).", "The learned potential PET-OMat, finite-difference Hessian to precondition DFT's relaxation, 2 runs (5 atoms): 10 to 11 s each on 4 vCPUs (AMD EPYC).", "VASP, LAK relaxation (5 atoms, 245 k-points, 3 steps): 3.4 min on 4 vCPUs (AMD EPYC).", "VASP, LAK relaxation (5 atoms, 675 k-points, 3 steps): 2.8 min on 16 vCPUs (AMD EPYC).", "VASP, LAK single point with band energies (5 atoms, 675 k-points, bands at 165 k-points): 4.5 min on 4 vCPUs (AMD EPYC).", "Together these used 90 vCPU-minutes."]}}